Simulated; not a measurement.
{"formula": "LaIn2GaBr6", "space_group": "R3", "property": "band gap", "method": {"name": "HSE06, without phonons or spin–orbit coupling, but for the values that name the coupling", "program": "dft", "known_error": "In our tests on 31 oxides and halides of Zn, Cd, Ga, In, Ge, Sn or Sb, HSE06's gap was nearly always narrower than the measured one, by 0.55 eV on average."}, "notes": ["HSE06's band edges were sought on its k-mesh, at points where the ground state's bands lie at or near their edges, and where its own levels pointed to a narrower gap. So a place that symmetry doesn't fix is usually taken from those bands, and is only rough.", "Coordinates of k are in the reciprocal axes of the conventional cell."], "caution": "The crystal's structure or ground state is in some doubt; see the notes after the results.", "values": {"band_gap_eV": 3.57, "gap_type": "indirect", "valence_top_at": "zone-boundary point k = (0, 0, 1.5)", "conduction_bottom_at": "near k = (0.3, −0.18, 1.43)", "least_direct_gap_eV": 3.61, "least_direct_gap_at": "zone-boundary point k = (0, 0, 1.5)", "band_gap_with_spin_orbit_eV": 3.53}, "structure": {"cell": {"a": 8.24, "c": 18.194}, "sites": [["La", "3a", 0, 0, 0], ["In", "3a", 0, 0, 0.2335], ["In", "3a", 0, 0, 0.7175], ["Ga", "3a", 0, 0, 0.4869], ["Br", "9b", 0.0157, 0.4108, 0.2603], ["Br", "9b", 0.054, 0.6488, 0.7723]], "relaxed_in": "r²SCAN+rVV10", "starting_structure": "a calculated one from the Alexandria database"}, "ground_state": {"method": "r²SCAN+rVV10", "program": "dft", "energy_above_hull_meV_per_atom": 114, "band_gap_eV": 2.97, "magnetic_order": "none"}, "notes_on_the_results": {"notes": ["At their nearest, the two edges' k-points lie 0.23 Å⁻¹ apart.", "The gap with spin–orbit coupling is HSE06's, less the 0.04 eV that the coupling takes from the gap in r²SCAN on this structure.", "The remaining notes are on the crystal's structure and ground state.", "The crystal's relaxation moved far from the starting structure."]}, "run_times": {"this_property": ["HSE06 single point with band energies (10 atoms, 3×3×3 k-mesh, bands at 4 k-points): 36 s on 16 vCPUs (Intel Xeon).", "r²SCAN single point, 2 runs (10 atoms): 12 s (3×3×3 k-mesh) and 31 s (5×5×5 k-mesh) on 4 vCPUs (Intel Xeon).", "r²SCAN single point with band energies, 2 runs (10 atoms, 3×3×3 k-mesh): 7 s (bands at 3 k-points) and 22 s (bands at 48 k-points) on 4 vCPUs (Intel Xeon).", "r²SCAN+SOC single point with band energies (10 atoms, 3×3×3 k-mesh, with a search for the band edges over many further k-points): 43 s on 16 vCPUs (Intel Xeon).", "Together these used 26 vCPU-minutes.", "Of these, the runs added for a study of the band edges with spin–orbit coupling (methods run: r²SCAN, r²SCAN+SOC) used 16 vCPU-minutes.", "A calculation may also rest on runs that weren't added for it."]}}